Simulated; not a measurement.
{"formula": "Ba2CaCuCr2F14", "space_group": "C2/c", "property": "a calculation that gave no result", "of": {"calculation": "magnetocrystalline anisotropy", "settings": {"functional": "r2SCAN", "self-consistent": false}}, "method": {"name": "magnetocrystalline anisotropy, for the crystal as relaxed in r²SCAN+U (U = 3 eV on Cu and 1 eV on Cr)", "program": "dft"}, "notes": ["The remaining notes are on the crystal's structure and ground state.", "In our tests on five chlorides and bromides, the gap in r²SCAN with a U was up to 1.5 eV too narrow. We have tested no fluoride, whose gap may be several eV too narrow.", "r²SCAN+U can choose the wrong magnetic order, or give one to a crystal that really has none."], "caution": "The crystal's structure or ground state is in some doubt; see the notes after the results.", "structure": {"cell": {"a": 13.777, "b": 5.326, "c": 14.718, "beta": 91.54}, "sites": [["Ba", "8f", 0.1901, 0.4389, 0.1201], ["Ca", "4e", 0, 0.9242, 0.25], ["Cu", "4a", 0, 0, 0], ["Cr", "8f", 0.1208, 0.4827, 0.3758], ["F", "8f", 0.0092, 0.4284, 0.6562], ["F", "8f", 0.0545, 0.0632, 0.1156], ["F", "8f", 0.085, 0.2952, 0.4816], ["F", "8f", 0.1233, 0.204, 0.2941], ["F", "8f", 0.132, 0.2279, 0.9533], ["F", "8f", 0.1598, 0.3025, 0.7778], ["F", "8f", 0.2478, 0.0777, 0.5918]], "relaxed_in": "r²SCAN+U (U = 3 eV on Cu and 1 eV on Cr)", "starting_structure": "a measured one from the Crystallography Open Database"}, "ground_state": {"method": "r²SCAN+U", "program": "dft", "energy_above_hull_meV_per_atom": 0, "magnetic_order": "ferrimagnetic", "kind_of_order_is_decided_in_this_method": false}, "notes_on_the_results": {"notes": ["The anisotropy is not settled, since the spins' response to spin–orbit coupling comes out unstable. An unstable response may be the method's fault, or the calculated collinear order may be no minimum.", "The remaining notes are on the crystal's structure and ground state.", "The magnetic order is undecided, since the lowest states are too close to rank with confidence."]}, "run_times": {"this_calculation": ["r²SCAN single point with force-theorem magnetic anisotropy, stopped by an error, 3 runs (40 atoms, 24 k-points, spin-polarised): 92 s to 3.8 min each on 16 vCPUs (AMD EPYC), summing to 7.2 min."]}}